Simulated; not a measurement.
{"material": "Fm-3m Al(111) on Pnma Ni₂Ge(100)", "family": "joints between two conductors", "design": {"substrate": "Ni2Ge", "film": "Al", "fit": 1}, "method": "One abrupt interface between two stoichiometric slabs in vacuum, at 0 K, with the film strained to the substrate. Indices are on the axes of each space group's standard setting. Each crystal was relaxed beforehand in r²SCAN+rVV10 in VASP. The learned potential PET-MAD ranked its faces and endings, and with D3 chose the arrangement, and but for magnetic metals and some other magnets set the film's thinning and inner displacements and each slab's far face, which DFT holds as they are. r²SCAN+rVV10 in our DFT code (PAW, 480 eV, dipole correction) relaxed up to 6 Å on each side of the interface, and the same atoms of each slab alone, for up to three pairs of endings. The values are those of the pair with the highest work of separation less the cost of its two cuts, which is the potential's less what the bare slabs gain in DFT.", "check_against_measurements": {"summary": "The works were compared with published values for 30 pairs. The 6 pairs of solid elements, whose values rest on estimated surface energies, were 0.27 J/m² off (root mean square), but the 24 of a metal on a carbide, nitride or boride, mostly measured as liquid drops and then raised by 28% (the median by which the solid metals' calculated surface energies exceed their liquids' measured surface tensions), were 1.3 J/m² too high on average, and their differences hardly beat predicting none (1.15 against 1.26 J/m²). The work functions of 41 faces, nearly all of elements, were 0.31 eV off, and 0.11 eV too low on average. Works between other compounds, and the distance, are unchecked. About a fifth of the library was added after this comparison: most of its magnets, ordered alloys and semimetals, every crystal of over 24 atoms, and those with Pr, Nd or a noble gas.", "properties": {"work of separation": {"bar": "missed, with an error in a change of 1.18 J/m², against a bar of 0.45 and 1.44 for predicting no change", "least_change_taken_as_resolved": "1.45 J/m²"}, "contact potential": {"bar": "missed, with an error in a change of 0.41 eV, against a bar of 0.30 and 0.82 for predicting no change", "least_change_taken_as_resolved": "0.45 eV"}}}, "warnings": ["Nothing tests how far the two crystals would react in time, or whether this interface could be grown. Other faces, endings or oxygen contents can give very different values."], "substrate": {"formula": "Ni2Ge", "space_group": "Pnma", "lattice_lengths_A": [5.055, 3.787, 7.165], "face": "(100)", "cells_in_the_ending": 1, "outer_planes_before_relaxing": "Ni, NiGe at 0.7 Å, NiGe at 1.3 Å, Ni at 2.1 Å", "on_the_relaxed_bare_face": "each element's outermost atom lies at a depth of 0.0 Å for Ni and 0.4 Å for Ge", "bare_work_function_eV": 4.84}, "film": {"formula": "Al", "space_group": "Fm-3m", "lattice_lengths_A": [3.978, 3.978, 3.978], "face": "(111)", "cells_in_the_ending": 1, "outer_planes_before_relaxing": "Al, Al at 2.3 Å", "note": "The lattice lengths are the unstrained crystal's, and the bare levels the strained film's.", "bare_work_function_eV": 4.05}, "fit": "12 cells of Al(111) on 3 of Ni₂Ge(100), with [10-1] along [011], in 81.4 Å² and 162 atoms; the film is strained by +3.1% and −4.0% in the plane and +0.7% along its normal", "values": {"work_of_separation_J_per_m2": 2.82, "shortest_distance_across_A": 2.32, "contact_potential_eV": -0.79}, "standard_errors": {}, "definitions": {"work_of_separation_J_per_m2": "The energy to part the interface into two relaxed slabs, with the film still strained.", "shortest_distance_across_A": "The shortest distance between an atom of the substrate and one of the film.", "contact_potential_eV": "The film's work function less the substrate's, on the bare faces that join."}, "search": ["the learned potential PET-MAD, with D3's dispersion, relaxed 32 placings, and has a work of separation of 3.00 J/m² for this one", "Ni₂Ge ends, before relaxing and in one cell of its face, in Ni, NiGe at 0.7 Å, NiGe at 1.3 Å, Ni at 2.1 Å"], "other_endings": [], "bonding": "shortest distance across 2.32 Å (Al–Ni, the film's atom first); contacts within 1.17 times their covalent radii and 0.7 Å of both atoms' shortest: Al–Ni 29.5 per nm² at 2.32–2.79 Å, Al–Ge 3.7 per nm² at 2.61–2.80 Å", "structure": {"cell_A": [[3.787, 7.165, 0.0], [-7.573, 7.165, 0.0], [0.0, 0.0, 38.4]], "symbols": "Ni Ni Ge Ge Ni Ni Ni Ni Ge Ge Ni Ni Ni Ni Ge Ge Ni Ni Ni Ni Ge Ge Ni Ni Ni Ni Ge Ge Ni Ni Ni Ni Ge Ge Ni Ni Ni Ni Ge Ge Ni Ni Ni Ni Ge Ge Ni Ni Ni Ni Ge Ge Ni Ni Ni Ni Ge Ge Ni Ni Ni Ni Ge Ge Ni Ni Ni Ni Ge Ge Ni Ni Ni Ni Ge Ge Ni Ni Ni Ni Ge Ge Ni Ni Ni Ni Ge Ge Ni Ni Al Al Al Al Al Al Al Al Al Al Al Al Al Al Al Al Al Al Al Al Al Al Al Al Al Al Al Al Al Al Al Al Al Al Al Al Al Al Al Al Al Al Al Al Al Al Al Al Al Al Al Al Al Al Al Al Al Al Al Al Al Al Al Al Al Al Al Al Al Al Al Al", "substrate_atoms": 90, "positions_from_the_learned_potential_A": [[-2.84, 12.13, 6.69], [-2.84, 7.5, 7.37], [-2.84, 9.83, 7.16], [-4.73, 6.24, 7.15], [-0.94, 11.11, 7.9], [-0.94, 8.69, 8.48], [-2.84, 12.72, 9.03], [-2.84, 10.23, 9.57], [-2.84, 7.89, 9.73], [-0.94, 11.52, 10.17], [-4.73, 6.69, 10.4], [-0.95, 9.2, 11.02], [-2.84, 12.26, 11.5], [-2.84, 7.6, 12.11], [-2.84, 9.94, 12.3], [-4.73, 6.35, 12.7], [-0.95, 11.18, 12.9], [-0.94, 8.68, 13.53], [-2.84, 12.77, 14.0], [-2.85, 10.28, 14.62], [-2.84, 7.93, 14.77], [-0.95, 11.5, 15.23], [-4.73, 6.68, 15.4], [-1.0, 9.19, 16.03], [-2.84, 12.14, 16.57], [-2.88, 7.52, 17.07], [-2.84, 9.89, 17.47], [-4.73, 6.19, 17.73], [-0.84, 11.06, 18.26], [-1.03, 8.58, 18.5], [0.95, 4.96, 6.69], [-6.62, 7.5, 7.37], [0.95, 2.66, 7.16], [2.84, 6.24, 7.15], [-4.73, 11.11, 7.9], [-4.73, 8.69, 8.48], [0.95, 5.56, 9.03], [0.95, 3.07, 9.57], [-6.62, 7.89, 9.73], [-4.73, 11.52, 10.17], [2.84, 6.69, 10.4], [-4.73, 9.2, 11.02], [0.95, 5.1, 11.5], [-6.63, 7.6, 12.11], [0.95, 2.77, 12.3], [2.84, 6.35, 12.7], [-4.73, 11.18, 12.9], [-4.73, 8.68, 13.51], [0.95, 5.6, 14.02], [0.95, 3.11, 14.62], [-6.62, 7.93, 14.76], [-4.75, 11.51, 15.26], [2.84, 6.68, 15.41], [-4.73, 9.2, 15.99], [0.92, 4.98, 16.68], [-6.61, 7.5, 17.07], [0.94, 2.69, 17.47], [2.87, 6.3, 17.76], [-4.71, 11.16, 18.19], [-4.74, 8.55, 18.35], [-2.84, 4.96, 6.69], [0.95, 7.5, 7.37], [0.95, 9.83, 7.16], [-0.94, 6.24, 7.15], [-0.94, 3.95, 7.9], [-0.94, 1.53, 8.48], [-2.84, 5.56, 9.03], [-2.84, 3.07, 9.57], [0.95, 7.89, 9.73], [-0.94, 4.36, 10.17], [-0.94, 6.69, 10.4], [-0.95, 2.03, 11.02], [-2.84, 5.1, 11.5], [0.95, 7.6, 12.11], [-2.84, 2.77, 12.3], [-0.95, 6.35, 12.7], [-0.95, 4.01, 12.9], [-0.96, 1.52, 13.52], [-2.84, 5.6, 14.0], [-2.83, 3.1, 14.65], [0.94, 7.92, 14.8], [-0.93, 4.34, 15.23], [-0.96, 6.68, 15.44], [-0.89, 2.01, 16.01], [-2.82, 5.01, 16.55], [0.91, 7.51, 17.12], [-2.83, 2.7, 17.23], [-1.02, 6.26, 17.79], [-1.04, 3.95, 18.32], [-0.93, 1.44, 18.45], [-0.19, 1.22, 31.71], [-3.84, 13.94, 29.38], [2.31, 7.55, 27.08], [-0.11, 1.19, 24.76], [-3.74, 13.9, 22.42], [2.27, 7.33, 20.31], [-6.18, 5.99, 31.71], [-2.27, 11.56, 29.38], [-3.69, 12.33, 27.08], [-6.11, 5.96, 24.76], [-2.18, 11.54, 22.48], [-3.6, 12.24, 20.12], [-0.82, 10.77, 31.71], [-0.69, 9.17, 29.38], [-2.11, 9.94, 27.08], [-0.74, 10.74, 24.76], [-0.59, 9.13, 22.48], [-1.95, 9.97, 20.22], [0.76, 8.38, 31.71], [0.89, 6.78, 29.38], [-0.53, 7.55, 27.08], [0.83, 8.35, 24.76], [0.98, 6.72, 22.57], [-0.37, 7.36, 20.35], [1.08, 3.6, 31.71], [-6.37, 9.17, 29.38], [-0.22, 2.78, 27.08], [1.15, 3.57, 24.76], [-6.28, 9.11, 22.45], [-0.21, 2.74, 20.3], [-4.92, 8.38, 31.71], [-4.79, 6.78, 29.38], [-6.21, 7.55, 27.08], [-4.85, 8.35, 24.76], [-4.72, 6.79, 22.42], [-6.39, 7.57, 19.75], [-3.34, 5.99, 31.71], [-3.21, 4.39, 29.38], [-4.64, 5.17, 27.08], [-3.27, 5.96, 24.76], [-3.15, 4.34, 22.47], [-4.55, 5.24, 20.24], [-1.76, 3.6, 31.71], [-1.63, 2.0, 29.38], [0.73, 9.94, 27.08], [-1.69, 3.57, 24.76], [-1.59, 1.98, 22.48], [0.83, 9.8, 19.86], [2.34, 5.99, 31.71], [-5.11, 11.56, 29.38], [1.04, 5.17, 27.08], [2.41, 5.96, 24.76], [-5.04, 11.53, 22.43], [0.99, 5.0, 19.42], [-3.66, 10.77, 31.71], [-3.53, 9.17, 29.38], [-4.95, 9.94, 27.08], [-3.58, 10.74, 24.76], [-3.42, 9.12, 22.41], [-4.91, 9.89, 20.25], [-2.08, 8.38, 31.71], [-1.95, 6.78, 29.38], [-3.37, 7.55, 27.08], [-2.01, 8.35, 24.76], [-1.9, 6.74, 22.47], [-3.11, 7.56, 19.78], [-0.5, 5.99, 31.71], [-0.37, 4.39, 29.38], [-1.8, 5.17, 27.08], [-0.43, 5.96, 24.76], [-0.27, 4.37, 22.46], [-1.81, 5.09, 20.27]], "relaxed_positions_A": [[-2.84, 12.13, 6.69], [-2.84, 7.5, 7.37], [-2.84, 9.83, 7.16], [-4.73, 6.24, 7.15], [-0.94, 11.11, 7.9], [-0.94, 8.69, 8.48], [-2.84, 12.72, 9.03], [-2.84, 10.23, 9.57], [-2.84, 7.89, 9.73], [-0.94, 11.52, 10.17], [-4.73, 6.69, 10.4], [-0.95, 9.2, 11.02], [-2.84, 12.26, 11.5], [-2.84, 7.6, 12.11], [-2.84, 9.94, 12.3], [-4.73, 6.35, 12.7], [-0.95, 11.18, 12.9], [-0.93, 8.65, 13.56], [-2.84, 12.85, 14.03], [-2.85, 10.32, 14.6], [-2.84, 7.99, 14.83], [-0.95, 11.55, 15.21], [-4.74, 6.72, 15.45], [-1.0, 9.28, 16.05], [-2.84, 12.14, 16.56], [-2.87, 7.53, 17.11], [-2.83, 9.9, 17.5], [-4.73, 6.19, 17.77], [-0.87, 11.07, 18.27], [-1.02, 8.59, 18.51], [0.95, 4.96, 6.69], [-6.62, 7.5, 7.37], [0.95, 2.66, 7.16], [2.84, 6.24, 7.15], [-4.73, 11.11, 7.9], [-4.73, 8.69, 8.48], [0.95, 5.56, 9.03], [0.95, 3.07, 9.57], [-6.62, 7.89, 9.73], [-4.73, 11.52, 10.17], [2.84, 6.69, 10.4], [-4.73, 9.2, 11.02], [0.95, 5.1, 11.5], [-6.63, 7.6, 12.11], [0.95, 2.77, 12.3], [2.84, 6.35, 12.7], [-4.73, 11.18, 12.9], [-4.73, 8.65, 13.54], [0.95, 5.69, 14.05], [0.96, 3.16, 14.6], [-6.62, 8.0, 14.83], [-4.75, 11.57, 15.24], [2.84, 6.73, 15.46], [-4.73, 9.3, 16.01], [0.92, 4.96, 16.68], [-6.61, 7.5, 17.1], [0.94, 2.7, 17.53], [2.88, 6.29, 17.8], [-4.7, 11.16, 18.2], [-4.74, 8.56, 18.35], [-2.84, 4.96, 6.69], [0.95, 7.5, 7.37], [0.95, 9.83, 7.16], [-0.94, 6.24, 7.15], [-0.94, 3.95, 7.9], [-0.94, 1.53, 8.48], [-2.84, 5.56, 9.03], [-2.84, 3.07, 9.57], [0.95, 7.89, 9.73], [-0.94, 4.36, 10.17], [-0.94, 6.69, 10.4], [-0.95, 2.03, 11.02], [-2.84, 5.1, 11.5], [0.95, 7.6, 12.11], [-2.84, 2.77, 12.3], [-0.95, 6.35, 12.7], [-0.95, 4.01, 12.9], [-0.96, 1.48, 13.56], [-2.84, 5.68, 14.03], [-2.83, 3.14, 14.64], [0.94, 7.98, 14.88], [-0.93, 4.4, 15.21], [-0.96, 6.72, 15.49], [-0.88, 2.12, 16.04], [-2.83, 4.99, 16.55], [0.92, 7.5, 17.17], [-2.83, 2.7, 17.29], [-1.02, 6.26, 17.83], [-1.04, 3.97, 18.36], [-0.93, 1.44, 18.47], [-0.14, 1.16, 31.79], [-3.79, 13.88, 29.46], [2.36, 7.49, 27.16], [-0.06, 1.13, 24.84], [-3.74, 13.87, 22.5], [2.27, 7.35, 20.35], [-6.13, 5.93, 31.79], [-2.22, 11.5, 29.46], [-3.64, 12.27, 27.16], [-6.06, 5.9, 24.84], [-2.16, 11.5, 22.54], [-3.64, 12.24, 20.17], [-0.77, 10.71, 31.79], [-0.64, 9.11, 29.46], [-2.06, 9.88, 27.16], [-0.7, 10.68, 24.84], [-0.57, 9.1, 22.56], [-1.95, 9.97, 20.25], [0.81, 8.32, 31.79], [0.94, 6.72, 29.46], [-0.48, 7.49, 27.16], [0.88, 8.29, 24.84], [1.0, 6.69, 22.63], [-0.38, 7.38, 20.39], [1.13, 3.54, 31.79], [-6.32, 9.11, 29.46], [-0.17, 2.72, 27.16], [1.2, 3.51, 24.84], [-6.28, 9.06, 22.5], [-0.23, 2.74, 20.33], [-4.87, 8.32, 31.79], [-4.74, 6.72, 29.46], [-6.16, 7.49, 27.16], [-4.8, 8.29, 24.84], [-4.7, 6.74, 22.5], [-6.4, 7.56, 19.75], [-3.29, 5.93, 31.79], [-3.16, 4.33, 29.46], [-4.59, 5.11, 27.16], [-3.22, 5.9, 24.84], [-3.13, 4.3, 22.52], [-4.59, 5.25, 20.27], [-1.71, 3.54, 31.79], [-1.59, 1.94, 29.46], [0.78, 9.88, 27.16], [-1.64, 3.51, 24.84], [-1.57, 1.94, 22.56], [0.82, 9.83, 19.9], [2.39, 5.93, 31.79], [-5.06, 11.5, 29.46], [1.09, 5.11, 27.16], [2.46, 5.9, 24.84], [-5.02, 11.48, 22.51], [1.0, 5.02, 19.43], [-3.61, 10.71, 31.79], [-3.48, 9.11, 29.46], [-4.9, 9.88, 27.16], [-3.54, 10.68, 24.84], [-3.4, 9.08, 22.47], [-4.92, 9.87, 20.27], [-2.03, 8.32, 31.79], [-1.9, 6.72, 29.46], [-3.32, 7.49, 27.16], [-1.96, 8.29, 24.84], [-1.86, 6.71, 22.54], [-3.11, 7.57, 19.79], [-0.45, 5.93, 31.79], [-0.32, 4.33, 29.46], [-1.75, 5.11, 27.16], [-0.38, 5.9, 24.84], [-0.26, 4.33, 22.55], [-1.81, 5.11, 20.31]], "largest_force_eV_per_A": 0.017}, "run_times": ["structure search with the learned potential PET-MAD and D3 (162 atoms): 285 s on 16 vCPUs (AMD EPYC).", "r²SCAN+rVV10 relaxation of a slab in our DFT code, 3 runs (72 to 162 atoms): 70 to 308 s each on 16 vCPUs (Intel Xeon).", "r²SCAN+rVV10 single point of a slab in our DFT code, 3 runs (72 to 162 atoms): 78 to 914 s each on 16 vCPUs (Intel Xeon)."]}